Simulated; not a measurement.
{"material": "amorphous SiO₂/largely crystalline HfO₂ with an oxide layer of 75% Ce and 25% Ga", "family": "dipole layers between amorphous silica and largely crystalline hafnia", "design": {"dopant": "Ce", "codopant": "Ga", "share": 25}, "added_cations_1e14_per_cm2": {"Ce": 5.44, "Ga": 1.81}, "method": "Learned potentials made this structure. NEP89 quenched the two films, and PET-MAD relaxed them, and then, with every mass set to 25 u, melted the middle of the stack at 5000 K, held it at 3200 K for 4.5 ps, cooled it to 1400 K in 9 ps and then to 100 K, and relaxed it. r²SCAN at 500 eV (PAW, Γ point, dipole correction) then relaxed it for up to 12 steps, towards 0.12 eV/Å. Atoms tagged 0 stayed where the potentials put them, and those tagged 2 moved as one body. The undoped stacks' and crystalline oxides' values were calculated beforehand in the DFT code, with the same PAW files. A threshold shift is the vacuum step of a blank, which is the same stack with a layer of HfO₂, less this stack's.", "check_against_measurements": "This method missed its check: for six elements, differences between mean shifts were 0.32 V off, where 0.25 was allowed and predicting no change gives 0.44. That supports a large change's direction, and not its size. The other quantities are unchecked. No measured shift was compared for Ce. No measured shift was compared for Ga.", "limits": "There is no silicon channel, gate metal or fixed charge, and the layer was put at the interface by hand. The potentials have no explicit long-range electrostatics. PET-MAD's energies favour large dipoles more than r²SCAN's do, so it probably exaggerates differences between layers. The slab's free faces can set its gap. The melt's height is fixed by an assumed volume for each oxide, which the added thickness mostly repeats.", "note": "This is one small glass. Its step scatters from glass to glass by 0.6 to 1.2 V, depending on the layer, so only the mean of many is a prediction. A state's shares are as the DFT code divides it among the atoms, and another division would give other shares.", "zero_of_the_shifts": "The blank only adds HfO₂ to HfO₂, which should shift nothing, yet its vacuum step lies 0.26 ± 0.05 V from that of the stack with no layer, for an unknown cause. So the zero of these shifts is unsure by about that much, and those from the blank were mostly more negative than the measured ones.", "threshold_shift_of_all_cells_V": {"mean": -0.463, "standard_error": 0.065, "cells": 123, "mean_from_the_stack_with_no_layer": -0.201}, "r2SCAN": {"vacuum_step_hafnia_less_silica_eV": -0.789, "slab_gap_eV": 0.664, "highest_filled_state_shares": {"Si": 0.0, "O": 0.95, "Hf": 0.05, "Ce": 0.0, "Ga": 0.0}, "lowest_empty_state_shares": {"Si": 0.0, "O": 0.04, "Hf": 0.0, "Ce": 0.96, "Ga": 0.0}, "threshold_shift_V": -1.128, "largest_force_left_eV_per_angstrom": 0.112, "dopants": {"Ce": {"effective_coordination_number": 4.55, "oxygen_bond_angstrom": 2.205, "share_of_its_oxygens_on_Si": 0.63, "share_of_its_oxygens_on_Hf": 0.37}, "Ga": {"effective_coordination_number": 3.9, "oxygen_bond_angstrom": 1.849, "share_of_its_oxygens_on_Si": 0.88, "share_of_its_oxygens_on_Hf": 0.12}}, "Si_O_Si_bridges": 35, "oxygens_on_one_Si": 26, "O_O_bonds": 0}, "structure_from_the_learned_potentials": {"cell_angstrom": [10.5, 10.5, 29.0], "elements": "Si Si O O Si O Si O O O O O Si O O O Si O O O O Si O O Si O O O O O Si O O O O O O Si O O Si O O O Si O O O O O O Si O Si O O O Si O Si Si O Si Si Si Si Si O Si O Si O O O O Hf O Hf O O Hf O O Hf Hf Hf O Hf Hf O Hf O O O O O O O O Hf Hf O O O Hf Hf O Hf O O O O O Hf O O Hf Hf O O O Hf O O O O O Hf O O O Hf Hf O O O O Hf Hf Hf O O O O O O Ce Ce Ce O Ga O O O Ga O Ce O O Ce Ce O O O O O O", "tags": "11101100101010010100111100111001100011101110011100100000011110100000011022212222111112112111122221212221221222112112221111211121112221221121212111111111111111111111111", "positions_angstrom": [[1.836, 9.6, 11.849], [1.065, 4.304, 11.503], [9.414, 7.679, 9.895], [8.092, 8.083, 7.66], [0.184, 2.71, 8.984], [9.142, 1.834, 12.034], [3.524, 4.917, 7.685], [3.116, 3.634, 6.741], [5.194, 10.035, 10.441], [4.098, 6.416, 5.193], [4.398, 3.188, 11.473], [0.769, 2.7, 5.764], [9.292, 8.628, 11.182], [2.774, 8.664, 6.163], [2.64, 6.227, 7.326], [7.609, 1.644, 9.671], [5.498, 5.743, 5.826], [0.382, 3.944, 10.042], [1.29, 6.825, 5.238], [4.812, 10.078, 5.757], [1.51, 0.304, 12.883], [3.869, 7.17, 14.899], [2.448, 8.203, 12.409], [2.519, 10.163, 10.508], [6.309, 0.128, 5.951], [5.06, 5.32, 7.332], [7.72, 8.117, 16.306], [6.132, 8.823, 12.688], [3.611, 4.411, 9.246], [6.863, 2.955, 7.395], [2.055, 2.389, 6.72], [5.07, 2.02, 9.042], [1.288, 3.091, 16.68], [10.346, 6.828, 7.579], [1.585, 2.335, 8.278], [8.13, 5.674, 8.673], [1.591, 2.864, 12.061], [8.796, 1.086, 10.594], [0.305, 0.363, 16.344], [6.619, 6.899, 5.769], [6.197, 2.626, 15.931], [10.169, 1.375, 9.759], [6.186, 6.513, 10.578], [3.594, 10.123, 8.192], [2.75, 7.057, 5.932], [8.058, 4.751, 11.234], [6.172, 4.124, 9.665], [4.12, 0.038, 12.742], [6.418, 1.572, 5.192], [9.166, 7.465, 5.338], [10.476, 4.86, 12.644], [3.431, 10.082, 6.586], [10.021, 4.987, 5.827], [7.791, 7.989, 6.052], [2.642, 0.963, 6.222], [6.151, 4.342, 5.218], [6.517, 0.387, 7.536], [0.986, 1.742, 15.749], [8.858, 7.728, 12.429], [3.804, 9.579, 9.69], [4.77, 3.37, 9.924], [9.66, 3.036, 7.747], [7.156, 5.34, 10.011], [9.029, 7.041, 8.499], [10.364, 6.546, 5.968], [6.956, 3.012, 5.762], [6.589, 1.735, 8.422], [8.534, 3.008, 5.365], [9.867, 3.431, 6.173], [6.525, 0.932, 12.451], [5.547, 10.183, 12.038], [7.341, 9.453, 5.499], [6.019, 7.369, 23.802], [8.411, 9.118, 21.794], [3.211, 0.368, 23.749], [3.157, 4.266, 16.413], [5.69, 2.119, 21.991], [9.828, 0.365, 22.28], [6.018, 0.369, 23.802], [3.162, 9.12, 21.792], [0.357, 7.217, 18.452], [5.329, 7.259, 15.647], [1.631, 3.254, 19.675], [3.077, 1.954, 19.529], [9.549, 9.241, 16.135], [7.163, 9.118, 23.379], [5.474, 1.375, 15.123], [8.216, 1.928, 19.535], [4.577, 7.369, 22.275], [4.394, 7.339, 20.055], [2.461, 9.753, 16.58], [4.305, 0.368, 20.206], [9.451, 2.341, 18.092], [5.69, 5.618, 21.99], [3.161, 2.12, 21.793], [0.769, 0.366, 23.805], [3.161, 5.622, 21.793], [10.111, 7.88, 14.758], [8.459, 3.87, 23.754], [8.202, 5.587, 19.645], [1.915, 5.616, 23.38], [6.018, 3.87, 23.804], [0.44, 9.117, 21.992], [6.844, 5.518, 18.05], [7.164, 5.618, 23.38], [1.914, 2.116, 23.38], [1.912, 7.589, 19.653], [7.164, 2.118, 23.38], [0.769, 3.867, 23.808], [3.21, 3.869, 23.748], [1.062, 8.378, 16.917], [4.243, 5.527, 17.966], [8.411, 2.12, 21.796], [3.312, 9.175, 19.634], [9.467, 8.81, 18.099], [3.211, 7.369, 23.751], [9.827, 7.366, 22.28], [4.578, 3.87, 22.276], [4.012, 8.91, 17.747], [9.584, 4.01, 20.174], [7.214, 0.212, 19.192], [3.098, 5.738, 19.639], [0.439, 5.617, 21.993], [2.3, 0.196, 18.611], [7.473, 2.707, 14.833], [9.589, 5.606, 18.129], [0.438, 2.117, 21.995], [5.606, 3.917, 18.402], [4.303, 3.952, 20.117], [7.765, 5.665, 14.15], [0.771, 7.366, 23.805], [1.916, 9.115, 23.379], [9.827, 3.866, 22.281], [5.26, 3.95, 16.122], [8.46, 7.369, 23.754], [8.46, 0.367, 23.753], [9.557, 0.407, 20.226], [8.398, 9.261, 19.723], [4.578, 0.37, 22.277], [0.198, 3.822, 18.447], [5.689, 9.12, 21.989], [1.65, 5.46, 18.169], [8.411, 5.621, 21.795], [7.184, 7.565, 19.5], [2.062, 5.576, 11.539], [3.82, 2.788, 17.89], [3.62, 1.989, 13.344], [7.268, 7.78, 14.223], [8.4, 4.07, 13.157], [4.386, 6.679, 13.414], [0.341, 1.684, 12.782], [3.146, 3.5, 14.564], [2.857, 6.031, 15.472], [2.459, 1.033, 15.458], [7.111, 0.91, 14.194], [9.663, 7.278, 20.166], [4.128, 6.616, 11.336], [6.678, 2.407, 17.468], [3.14, 8.61, 15.077], [0.65, 7.035, 13.206], [5.885, 7.434, 17.768], [8.533, 10.009, 10.849], [7.087, 3.709, 19.789], [0.328, 8.992, 11.558], [0.097, 2.256, 14.487], [8.252, 10.126, 14.729], [3.736, 7.962, 9.765]]}, "structure_after_r2SCAN": {"cell_angstrom": [10.5, 10.5, 29.0], "elements": "Si Si O O Si O Si O O O O O Si O O O Si O O O O Si O O Si O O O O O Si O O O O O O Si O O Si O O O Si O O O O O O Si O Si O O O Si O Si Si O Si Si Si Si Si O Si O Si O O O O Hf O Hf O O Hf O O Hf Hf Hf O Hf Hf O Hf O O O O O O O O Hf Hf O O O Hf Hf O Hf O O O O O Hf O O Hf Hf O O O Hf O O O O O Hf O O O Hf Hf O O O O Hf Hf Hf O O O O O O Ce Ce Ce O Ga O O O Ga O Ce O O Ce Ce O O O O O O", "tags": "11101100101010010100111100111001100011101110011100100000011110100000011022212222111112112111122221212221221222112112221111211121112221221121212111111111111111111111111", "positions_angstrom": [[1.885, 9.64, 11.835], [1.107, 4.347, 11.399], [9.456, 7.686, 9.875], [8.092, 8.083, 7.66], [0.19, 2.733, 8.968], [9.131, 1.854, 12.03], [3.524, 4.917, 7.685], [3.116, 3.634, 6.741], [5.221, 9.995, 10.391], [4.098, 6.416, 5.193], [4.423, 3.241, 11.455], [0.769, 2.7, 5.764], [9.347, 8.66, 11.136], [2.774, 8.664, 6.163], [2.64, 6.227, 7.326], [7.615, 1.669, 9.663], [5.498, 5.743, 5.826], [0.381, 4.018, 9.962], [1.29, 6.825, 5.238], [4.812, 10.078, 5.757], [1.49, 0.333, 12.85], [3.968, 7.289, 14.772], [2.465, 8.224, 12.393], [2.541, 10.172, 10.476], [6.309, 0.128, 5.951], [5.06, 5.32, 7.332], [7.8, 8.258, 16.175], [6.149, 8.897, 12.701], [3.605, 4.412, 9.242], [6.863, 2.955, 7.395], [2.055, 2.389, 6.72], [5.079, 2.034, 9.05], [1.37, 3.23, 16.499], [10.346, 6.828, 7.579], [1.585, 2.335, 8.278], [8.13, 5.674, 8.673], [1.622, 2.899, 11.928], [8.798, 1.117, 10.584], [0.355, 0.507, 16.169], [6.619, 6.899, 5.769], [6.228, 2.669, 15.785], [10.186, 1.418, 9.781], [6.295, 6.558, 10.605], [3.594, 10.123, 8.192], [2.75, 7.057, 5.932], [8.088, 4.706, 11.222], [6.152, 4.188, 9.657], [4.089, 0.076, 12.644], [6.418, 1.572, 5.192], [9.166, 7.465, 5.338], [10.546, 4.925, 12.547], [3.431, 10.082, 6.586], [10.021, 4.987, 5.827], [7.791, 7.989, 6.052], [2.642, 0.963, 6.222], [6.151, 4.342, 5.218], [6.517, 0.387, 7.536], [1.044, 1.882, 15.597], [8.935, 7.746, 12.381], [3.817, 9.561, 9.668], [4.78, 3.391, 9.905], [9.66, 3.036, 7.747], [7.199, 5.344, 10.02], [9.029, 7.041, 8.499], [10.364, 6.546, 5.968], [6.956, 3.012, 5.762], [6.589, 1.735, 8.422], [8.534, 3.008, 5.365], [9.867, 3.431, 6.173], [6.51, 0.971, 12.34], [5.532, 10.207, 11.986], [7.341, 9.453, 5.499], [6.169, 7.492, 23.597], [8.562, 9.241, 21.59], [3.362, 0.492, 23.545], [3.238, 4.387, 16.266], [5.84, 2.242, 21.786], [9.978, 0.488, 22.075], [6.169, 0.492, 23.597], [3.312, 9.243, 21.588], [0.495, 7.323, 18.255], [5.438, 7.327, 15.502], [1.703, 3.269, 19.472], [3.224, 2.096, 19.35], [9.659, 9.36, 15.983], [7.313, 9.241, 23.175], [5.512, 1.397, 15.01], [8.345, 2.048, 19.357], [4.727, 7.492, 22.07], [4.551, 7.479, 19.83], [2.585, 9.885, 16.42], [4.444, 0.486, 19.998], [9.518, 2.489, 17.868], [5.84, 5.741, 21.785], [3.311, 2.243, 21.588], [0.92, 0.489, 23.601], [3.311, 5.745, 21.588], [10.216, 7.937, 14.651], [8.61, 3.993, 23.549], [8.342, 5.71, 19.448], [2.065, 5.739, 23.175], [6.169, 3.993, 23.599], [0.59, 9.24, 21.787], [6.972, 5.637, 17.874], [7.314, 5.741, 23.176], [2.065, 2.24, 23.175], [2.058, 7.707, 19.438], [7.314, 2.241, 23.176], [0.919, 3.99, 23.603], [3.36, 3.992, 23.544], [1.183, 8.522, 16.719], [4.379, 5.661, 17.771], [8.561, 2.243, 21.591], [3.424, 9.321, 19.447], [9.599, 8.917, 17.916], [3.361, 7.492, 23.546], [9.977, 7.49, 22.076], [4.728, 3.993, 22.071], [4.135, 9.03, 17.556], [9.709, 4.128, 19.972], [7.346, 0.324, 18.998], [3.248, 5.891, 19.447], [0.589, 5.74, 21.789], [2.428, 0.316, 18.409], [7.515, 2.712, 14.7], [9.722, 5.728, 17.916], [0.589, 2.24, 21.79], [5.738, 4.045, 18.22], [4.42, 4.06, 19.905], [7.98, 5.693, 14.156], [0.921, 7.49, 23.6], [2.066, 9.238, 23.174], [9.977, 3.989, 22.076], [5.345, 4.035, 15.895], [8.61, 7.492, 23.55], [8.61, 0.49, 23.548], [9.699, 0.532, 20.009], [8.539, 9.395, 19.54], [4.729, 0.493, 22.072], [0.304, 3.928, 18.261], [5.84, 9.243, 21.785], [1.793, 5.54, 18.015], [8.561, 5.744, 21.59], [7.333, 7.681, 19.327], [2.094, 5.624, 11.427], [3.914, 2.936, 17.682], [3.666, 2.061, 13.29], [7.351, 7.805, 14.152], [8.52, 4.076, 13.163], [4.449, 6.721, 13.3], [0.38, 1.739, 12.673], [3.144, 3.652, 14.396], [2.917, 6.193, 15.349], [2.523, 1.183, 15.306], [7.15, 0.921, 14.058], [9.818, 7.385, 19.956], [4.197, 6.568, 11.239], [6.718, 2.475, 17.311], [3.317, 8.764, 14.926], [0.697, 7.055, 13.097], [5.973, 7.551, 17.652], [8.575, 10.031, 10.818], [7.208, 3.83, 19.602], [0.389, 9.0, 11.499], [0.15, 2.418, 14.342], [8.35, 10.176, 14.546], [3.738, 7.949, 9.732]]}, "run_times": ["melt and quench of 2 cells with the learned potential PET-MAD, 64 runs (167 atoms): 2,063 to 5,001 s each on 4 vCPUs (AMD EPYC, Intel Xeon).", "r²SCAN relaxation, 128 runs (167 atoms): 434 to 13,799 s each on 16 vCPUs (AMD EPYC, Intel Xeon).", "HSE06 single point, 4 runs (167 atoms): 563 to 1,136 s each on 16 vCPUs (AMD EPYC, Intel Xeon)."]}